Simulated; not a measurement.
{"formula": "CdS", "space_group": "F-43m", "property": "the elastic constants, and the bulk, shear and Young's moduli", "method": {"name": "small strains, starting from the crystal as relaxed in rVV10", "program": "VASP 6.6.1", "run_in": "rVV10", "as_run": ["VASP strained the relaxed crystal, in rVV10."], "in_general": "The cell is strained slightly along each independent direction, its atoms are relaxed, and the elastic constants are read from the stresses, in the ground state's own method and magnetic order. The moduli are Hill's means for a dense polycrystal at 0 K. They say how a perfect crystal gives at first, and nothing of when it yields or breaks. Our DFT code, VASP or ABINIT gives the forces and stresses, and our own scripts fit the constants to them. Outside our DFT code they also relax the atoms, and they correct VASP's stress for its cutoff."}, "notes": ["VASP strained the relaxed crystal, in rVV10."], "values": {"bulk_modulus_in_GPa": 55, "shear_modulus_in_GPa": 15, "Young's_modulus_in_GPa": 42}, "structure": {"cell": {"a": 5.935}, "sites": [["Cd", "4a", 0, 0, 0], ["S", "4c", 0.25, 0.25, 0.25]], "relaxed_in": "rVV10", "starting_structure": "a measured one from the Crystallography Open Database"}, "notes_on_the_results": {"notes": ["Elastic constants in GPa (atoms relaxed under strains of about 1%): C₁₁ = 66.4, C₁₂ = 49.9, C₄₄ = 22.8.", "A polycrystal, by Hill's mean: bulk modulus 55.4 GPa, shear modulus 15.2 GPa, Young's modulus 41.7 GPa, Poisson's ratio 0.37."]}, "run_times": {"this_calculation": ["The learned potential PET-OMat, finite-difference Hessian to precondition DFT's relaxation, 2 runs (2 atoms): 9 to 10 s each on 4 vCPUs (AMD EPYC).", "VASP, rVV10 relaxation in a fixed cell for the elastic constants, 2 runs (2 atoms, 1,024 k-points): 36 s (2 steps) and 67 s (3 steps) on 16 vCPUs (AMD EPYC).", "Together these used 29 vCPU-minutes."]}}